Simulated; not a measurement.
{"material": "perovskite BaZrO₃ with 2 Y for Ba and 1 Ba vacancy in 8 formula units, in the lowest arrangement found, stress-free", "wanted": "its permittivity, soft modes and gap, as a capacitor's dielectric", "series": ["perovskite BaMO₃ with 2 Y for Ba and 1 Ba vacancy in 8 formula units, in the lowest arrangement found, stress-free: M changes", "perovskite BaZrO₃ with 2 M for Ba and 1 Ba vacancy in 8 formula units, in the lowest arrangement found, stress-free: M changes", "perovskite AZrO₃ with 2 Y for A and 1 A vacancy in 8 formula units, in the lowest arrangement found, stress-free: A changes"], "method": "Plane-wave PAW DFT in VASP 6.6.1 (a patched build, r10), at 0 K and without spin, in a neutral periodic cell, Ba₅Y₂Zr₈O₂₄. It has a cutoff of 600 eV, mostly the GW potentials, a correction for Pulay stress, and 8 k-points, moved a quarter of a step off Γ. The learned potential PET-MAD relaxed all 6 distinct arrangements of the added and missing atoms. It then searched for distortions from 190 shaken starts, and PBEsol relaxed its lowest 5 minima and went on from the lowest. The arrangements had two searches, of which the second and longer favoured symmetric ones, and replaced the first only if PBEsol put it 3 meV per formula unit lower. As the cell repeats, its added Y atoms form endless rows of sites under 4 Å apart. Each functional relaxed the atoms and the lattice itself, and went on downhill wherever a vibration at Γ was unstable, alone or with a strain, whose stiffness was taken from the learned potential. So only distortions with this cell's period were tried. Force constants are by central differences: along all 114 directions in PBEsol, and along the soft and polar ones (17 in r²SCAN+rVV10 and 21 in the LDA) in the others, with PBEsol's between the rest. Optical permittivities and Born charges are by perturbation theory, which VASP doesn't have for meta-GGAs. So each permittivity that is labelled r²SCAN+rVV10 has that functional's structure and forces, but PBEsol's optical part and Born charges on that structure. For fields of 1 MV/cm, the atoms are relaxed at fixed strain under the field's forces on their zero-field Born charges, with the symmetry that the field leaves. Gaps are on a finer mesh through Γ. A hybrid's is for the r²SCAN+rVV10 structure, as PBEsol's gap there plus the hybrid's change from it on a coarse mesh. The dielectric-dependent hybrid is PBE0 with its share of exact exchange set to 1 over PBEsol's mean optical permittivity there.", "definitions": "Permittivities are relative and at fixed strain, for one domain with classical ions at 0 K, and have no part from moving walls, hopping defects or carriers. a, b and c are the conventional axes of the ideal perovskite structure, as this cell deforms them. Where it shears them, values along a, b and c are along the three perpendicular directions that lie nearest to them. A mean is a third of the trace. A numerical range is for every force constant being 0.1 eV/Å² stiffer or softer, and a permittivity is given as over a value where a direction that carries a dipole is too flat to resolve. The permittivity between two fields is the change in electric displacement over the change in field, each applied to the relaxed cell. An axis's soft mode is the lowest transverse vibration that gives at least a tenth of the ions' permittivity along it, or else the one that gives most. Where several give about a tenth, a slight change in the forces can change which that is. A negative frequency is an imaginary one. A polar distortion is one that allows a polarisation which the ions on their ideal sites wouldn't, and may be only a dopant's off-centring. Shifts are from the nearest ideal sites, less the anions' mean shift. Their polarisation has no part from the electrons, and includes that of the atoms that move around a dopant or vacancy, which isn't ferroelectricity. Space groups hold within 0.012 Å, and coordinations are Hoppe's effective ones. A cell's framework is the bonds of the cations on Zr's sites, up to 1.3 times each one's mean length. The cell counts as its phase while it keeps most of the ideal framework's bonds, gains few others, and keeps roughly its shape, so it may be tilted, distorted, or rebuilt around a dopant.", "known_errors": ["Against measurements, where the first method is judged by marks that were set beforehand. In these checks alone, a cell with any polar distortion counts as having a 1/ε of 0, since none of the measured crystals is ferroelectric.", "1/ε of zirconates, hafnates, scandates and like perovskites at room temperature, in r²SCAN+rVV10, PBEsol and the LDA: 22 values are off by a mean 10%, 13% and 11%, or with signs −2.5%, −8% and −2.3% (mark 20%). That passes.", "1/ε between undoped oxides or their axes, in r²SCAN+rVV10, PBEsol and the LDA: 20 changes are off by 23%, 24% and 26% of their mean size (mark 50%); the sign is right in 20, 20 and 20 of 20 (mark 80%). That passes. Scored again afterwards, with each polar cell's own permittivity: 20 changes are off by 24%, 26% and 26% of their mean size; the sign is right in 20, 19 and 20 of 20.", "1/ε with doping or alloying, in rutile, perovskites and MgO, where Al in rutile has only a sign, in r²SCAN+rVV10, PBEsol and the LDA: 7 changes are off by 132%, 122% and 136% of their mean size (mark 50%); the sign is right in 8, 5 and 7 of 10 (mark 80%). That misses. Scored again afterwards, with each polar cell's own permittivity: 7 changes are off by 62%, 72% and 63% of their mean size; the sign is right in 8, 6 and 7 of 10.", "The permittivity in a field has no check against measurements for such oxides.", "Undoped oxides' soft modes at room temperature, in r²SCAN+rVV10, PBEsol and the LDA: 11 values are off by a mean 17%, 27% and 15%, or with signs −14%, −27% and −9% (mark 15%). That misses.", "Undoped oxides' lattice constants at room temperature, in r²SCAN+rVV10, PBEsol and the LDA: 12 values are off by a mean 0.2%, 0.3% and 1.2%, or with signs −0.2%, −0.3% and −1.2% (mark 0.5%). That passes.", "Undoped oxides' optical permittivity, which for the first method is PBEsol's on its structure, in r²SCAN+rVV10, PBEsol and the LDA: 7 values are off by a mean 15%, 16% and 15%, or with signs 15%, 16% and 15% (mark 10%). That misses.", "Undoped oxides' gaps, mostly optical ones, in HSE06, the dielectric-dependent hybrid, r²SCAN+rVV10, PBEsol and the LDA: 18 values are off by a mean 8%, 6%, 29%, 42% and 40%, or with signs −2.6%, 3.0%, −29%, −42% and −40% (mark 10%); 11 changes are off by 38%, 20%, 38%, 48% and 43% of their mean size (mark 50%); the sign is right in 10, 11, 10, 9 and 10 of 11 (mark 80%). That passes.", "A ferroelectric cell's permittivity is that of one frozen domain. So a dopant or strain that makes it more polar can lower it here, and yet raise it at room temperature, by bringing the Curie point nearer. No such permittivity has a check against measurements.", "A finer k-mesh moved a soft mode's force constant by up to 0.1 eV/Å² in rutile, anatase and SrTiO₃, which is about 3% of a permittivity of 100, and 30% of one of 1,000. Equivalent axes can differ by as much. Four cases were repeated whole on finer meshes, which moved their gaps by under 1%.", "In the first 63 repeats in Quantum ESPRESSO, with other potentials, PBEsol's 1/ε differed by a median 3%. Soft crystals differed more: KTaO₃'s permittivity was about 330 here and 2,500 there, and BaO's 109 and 75.", "A doped cell is one arrangement, and not an average over them. So the arrangement, and the cell's shape, can decide the sign of a change, and of a trend with the share.", "The learned potential slightly favours polar forms. Of the first 135 cells that were searched again from another seed, two ended lower, by 1 and 4 meV per formula unit. "], "doubts": ["Some of these results are doubtful; see the notes after them."], "static_permittivity_along_a_b_c": {"r²SCAN+rVV10": [30.0, 28.9, 32.8], "PBEsol": [31.5, 30.8, 34.8]}, "mean_static_permittivity": {"r²SCAN+rVV10": 30.6, "PBEsol": 32.4}, "optical_permittivity_along_a_b_c": {"PBEsol on the r²SCAN+rVV10 structure": [4.88, 4.77, 4.86], "PBEsol": [4.88, 4.77, 4.86]}, "along c (the most polarisable axis in PBEsol)": {"static_permittivity's_numerical_range": {"r²SCAN+rVV10": [32.1, 33.5], "PBEsol": [34.1, 35.6]}, "permittivity_between_fields_of_±1_MV_per_cm": {"r²SCAN+rVV10": 32.8, "PBEsol": 35.1}, "polarisation_gained_in_each_field_uC_per_cm2": {"r²SCAN+rVV10": [2.82, 2.82], "PBEsol": [3.02, 3.02]}, "energy_stored_in_each_field_J_per_cm3": {"r²SCAN+rVV10": [1.41, 1.41], "PBEsol": [1.51, 1.51]}}, "soft_mode_along_a_b_c_per_cm": {"r²SCAN+rVV10": [237, 232, 204], "PBEsol": [228, 225, 196]}, "its_share_of_the_ions'_permittivity": {"r²SCAN+rVV10": [0.29, 0.24, 0.26], "PBEsol": [0.2, 0.18, 0.25]}, "the_cell's_lowest_and_highest_optical_vibration_per_cm": {"PBEsol": [62, 777]}, "gap_eV": {"r²SCAN+rVV10": 4.03, "PBEsol": 3.51, "HSE06": 5.07, "dielectric-dependent hybrid": 5.43}, "dielectric-dependent_hybrid's_share_of_exact_exchange": 0.207, "space_group": {"r²SCAN+rVV10": "Pmm2, with a polar distortion", "PBEsol": "Pmm2, with a polar distortion", "LDA": "Pmm2, with a polar distortion"}, "a_b_c_A": {"r²SCAN+rVV10": [4.126, 4.118, 4.144], "PBEsol": [4.111, 4.109, 4.129]}, "angles_deg": {"r²SCAN+rVV10": [90.0, 90.0, 90.0], "PBEsol": [90.0, 90.0, 90.0]}, "volume_per_formula_unit_A3": {"r²SCAN+rVV10": 70.42, "PBEsol": 69.74}, "mean_polar_shift_of_Zr_along_a_b_c_A": {"r²SCAN+rVV10": [0.0, 0.083, 0.0], "PBEsol": [0.0, 0.09, 0.0]}, "polarisation_of_the_ions'_shifts_by_formal_charges_uC_per_cm2": {"r²SCAN+rVV10": 18.8, "PBEsol": 20.3}, "mean_angle_at_the_anions_that_join_octahedra_deg": {"r²SCAN+rVV10": 159.6, "PBEsol": 159.1}, "what_explains_them_in_r²SCAN+rVV10": {"by_element": {"Y": {"mean_bond_A": 2.408, "shortest_bond_A": 2.296, "coordination": 6.7, "largest_shift_A": 0.71, "mean_PBEsol_born_charge_along_a_b_c_e": [3.86, 3.68, 3.84]}, "Ba": {"mean_bond_A": 2.841, "shortest_bond_A": 2.627, "coordination": 10.0, "largest_shift_A": 0.19, "mean_PBEsol_born_charge_along_a_b_c_e": [2.72, 2.65, 2.77]}, "Zr": {"mean_bond_A": 2.101, "shortest_bond_A": 2.032, "coordination": 5.9, "largest_shift_A": 0.1, "mean_PBEsol_born_charge_along_a_b_c_e": [5.98, 5.74, 5.86]}, "O": {"largest_shift_A": 0.66, "mean_PBEsol_born_charge_along_a_b_c_e": [-2.88, -2.77, -2.85]}}, "framework's_bonds": {"ideal": 48, "lost": 0, "new": 0}, "valence_edge": {"over_the_mean_potential_at_the_oxygen_cores_eV": 121.72, "elements'_shares": {"O": 0.96}}, "conduction_edge": {"over_the_mean_potential_at_the_oxygen_cores_eV": 125.75, "elements'_shares": {"Zr": 0.83, "O": 0.1, "Ba": 0.05}}}, "changes": {"from": "perovskite BaZrO₃, stress-free", "1000 over the mean static permittivity": {"r²SCAN+rVV10": 12.1, "PBEsol": 12.9, "methods_agree_on_the_sign": "yes"}, "the permittivity between fields of ±1 MV/cm along the most polarisable axis": {"r²SCAN+rVV10": -15.6, "PBEsol": -21.1, "methods_agree_on_the_sign": "yes"}, "the gap, in eV": {"r²SCAN+rVV10": 0.29, "PBEsol": 0.26, "HSE06": 0.32, "dielectric-dependent hybrid": 0.36, "methods_agree_on_the_sign": "yes"}}, "r²SCAN+rVV10_structure": {"cell_A": [[8.251, 0.0, 0.0], [0.0, 8.237, 0.0], [0.0, 0.0, 8.289]], "fractional_positions": {"Y": "0.0000 0.0791 0.0000; 0.0000 0.5326 0.0000", "Ba": "0.0000 0.0132 0.5000; 0.0000 0.5014 0.5000; 0.5000 0.9882 0.0000; 0.5000 0.5008 0.0000; 0.5000 0.5164 0.5000", "Zr": "0.2541 0.2518 0.2538; 0.2541 0.2518 0.7462; 0.2470 0.7550 0.2483; 0.2470 0.7550 0.7517; 0.7459 0.2518 0.2538; 0.7459 0.2518 0.7462; 0.7530 0.7550 0.2483; 0.7530 0.7550 0.7517", "O": "0.1875 0.2929 0.0000; 0.0000 0.2550 0.2701; 0.2047 0.9989 0.1924; 0.2626 0.2280 0.5000; 0.0000 0.2550 0.7299; 0.2047 0.9989 0.8076; 0.2407 0.6975 0.0000; 0.0000 0.6944 0.2255; 0.2698 0.4972 0.2732; 0.2218 0.7664 0.5000; 0.0000 0.6944 0.7745; 0.2698 0.4972 0.7268; 0.8125 0.2929 0.0000; 0.5000 0.2336 0.2023; 0.7953 0.9989 0.1924; 0.7374 0.2280 0.5000; 0.5000 0.2336 0.7977; 0.7953 0.9989 0.8076; 0.7593 0.6975 0.0000; 0.5000 0.7604 0.2401; 0.7302 0.4972 0.2732; 0.7782 0.7664 0.5000; 0.5000 0.7604 0.7599; 0.7302 0.4972 0.7268"}}, "notes_on_the_results": {"doubts": ["In r²SCAN+rVV10 and PBEsol the cell is polar, so its permittivity may be a frozen ferroelectric's, and far from that at room temperature."]}, "run_times": ["a search with the learned potential PET-MAD (39 atoms): 143 s on 16 vCPUs (Intel Xeon).", "a search with the learned potential PET-MAD (39 atoms): 355 s on 32 vCPUs (AMD EPYC).", "PBEsol relaxation in VASP, 6 runs (39 atoms): 253 to 536 s each on 32 vCPUs (AMD EPYC).", "PBEsol forces on displaced atoms in VASP, 4 runs (39 atoms): 1,301 to 1,974 s each on 32 vCPUs (AMD EPYC, Intel Xeon).", "r²SCAN+rVV10 relaxation in VASP (39 atoms): 1,699 s on 32 vCPUs (AMD EPYC).", "PBEsol permittivity and Born charges by perturbation theory in VASP, 2 runs (39 atoms): 2,270 to 3,345 s each on 32 vCPUs (AMD EPYC).", "r²SCAN+rVV10 forces on displaced atoms in VASP, 4 runs (39 atoms): 849 to 1,343 s each on 32 vCPUs (AMD EPYC, Intel Xeon).", "r²SCAN+rVV10 relaxation under constant forces in VASP (39 atoms): 1,618 s on 32 vCPUs (AMD EPYC).", "r²SCAN+rVV10 levels on a fine mesh in VASP (39 atoms): 889 s on 32 vCPUs (AMD EPYC).", "PBEsol relaxation under constant forces in VASP (39 atoms): 317 s on 32 vCPUs (AMD EPYC).", "PBEsol levels on a fine mesh in VASP, 2 runs (39 atoms): 691 to 980 s each on 32 vCPUs (AMD EPYC, Intel Xeon).", "LDA relaxation in VASP (39 atoms): 470 s on 32 vCPUs (AMD EPYC).", "LDA forces on displaced atoms in VASP, 3 runs (39 atoms): 158 to 1,442 s each on 32 vCPUs (AMD EPYC, Intel Xeon).", "LDA permittivity and Born charges by perturbation theory in VASP (39 atoms): 2,065 s on 32 vCPUs (AMD EPYC).", "LDA relaxation under constant forces in VASP (39 atoms): 297 s on 32 vCPUs (Intel Xeon).", "LDA levels on a fine mesh in VASP (39 atoms): 693 s on 32 vCPUs (AMD EPYC).", "HSE06 single point in VASP (39 atoms): 931 s on 32 vCPUs (AMD EPYC).", "dielectric-dependent hybrid single point in VASP (39 atoms): 1,473 s on 32 vCPUs (AMD EPYC)."]}